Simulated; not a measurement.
{"formula": "Fe7SnN2", "space_group": "P4/mmm", "property": "band gap", "method": {"name": "HSE06, without phonons or spin–orbit coupling", "program": "dft", "known_error": "In our tests HSE06 left no gap in two magnets that are measured to have one of about 1 eV or more."}, "notes": ["The calculation keeps the crystal's symmetry, so it could miss a gap that needs orbitals or charges to order, or atoms to pair.", "The remaining notes are on the crystal's structure and ground state.", "The search of magnetic orders also led to another form, with space group P4/mmm and 11.73 Å³ per atom, which is 5 meV per atom lower.", "r²SCAN can give a metal moments that are too large, or that the real one lacks, and can choose the wrong order."], "caution": "Some of these results are doubtful; see the notes after them.", "structure": {"cell": {"a": 3.87, "c": 7.703}, "sites": [["Fe", "1a", 0, 0, 0], ["Fe", "1b", 0, 0, 0.5], ["Fe", "1c", 0.5, 0.5, 0], ["Fe", "4i", 0, 0.5, 0.2364], ["Sn", "1d", 0.5, 0.5, 0.5], ["N", "2g", 0, 0, 0.2478]], "relaxed_in": "r²SCAN", "starting_structure": "a calculated one, made by putting other elements into a structure from the Materials Project or the Crystallography Open Database and relaxing it with the learned potential PET-OMat"}, "values": {"band_gap_eV": 0.0}, "ground_state": {"method": "r²SCAN", "program": "dft", "energy_above_hull_meV_per_atom": 94, "band_gap_eV": 0.0, "band_gap_with_spin_orbit_eV": 0.0, "magnetic_order": "ferromagnetic"}, "notes_on_the_results": {"notes": ["Neither spin has a gap at the Fermi level in HSE06.", "HSE06's state is the lower of two that were found with the d or f orbitals filled differently, by 1 meV per atom."]}, "run_times": {"this_property": ["HSE06 single point with band energies, 2 runs (10 atoms, 128 k-points, bands at 4 k-points, spin-polarised): 4.5 to 5.8 min each on 16 vCPUs.", "PBEsol+U single point, 4 runs (10 atoms, 32 k-points, spin-polarised): 6 to 15 s each on 4 vCPUs, summing to 46 s.", "PBEsol+U search for the lowest filling of the orbitals (10 atoms, 32 k-points, spin-polarised, light settings): 4.7 min on 4 vCPUs (Intel Xeon 6975P-C).", "Together these used 3.1 vCPU-hours."]}}